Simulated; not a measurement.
{"material": "amorphous Sb₅₇In₁₁Te₁₈Se₁₄", "nominal_atomic_percent": {"In": 11.0, "Sb": 57.0, "Se": 14.0, "Te": 18.0}, "how_its_cells_were_made": "A learned potential (a NEP) cooled 6 melts of about 100 atoms (starting temperature 1200 K) at 0.7 to 6.3 K/ps, under 0.3 GPa, and another, PET-MAD, annealed them. VASP, in r²SCAN+rVV10 without spin, then relaxed each glass's atoms and volume at 0 K. The melts were cooled under a load, which was chosen to bring six trial glasses near their measured densities. So fast a quench leaves more disorder than a real glass has, and the composition may really crystallise or unmix.", "cell": "Number 1 of 6. One cell's values scatter about the glass's.", "atoms_in_the_cell": {"In": 11, "Sb": 57, "Se": 14, "Te": 18}, "structure": {"method": "A learned potential's quench, last relaxed in r²SCAN+rVV10 by our DFT code.", "cubic_cell_side_angstrom": 14.74, "positions_angstrom": {"In": [[13.99, 4.1, 5.8], [6.34, 4.61, 5.77], [6.1, 14.32, 3.43], [2.7, 12.36, 9.98], [8.89, 9.52, 3.33], [4.47, 8.42, 10.39], [14.13, 2.13, 12.26], [8.77, 6.95, 12.77], [6.98, 7.56, 1.52], [6.94, 8.81, 6.92], [3.01, 2.93, 4.73]], "Sb": [[9.46, 0.6, 5.13], [9.53, 4.74, 1.69], [11.33, 13.42, 12.41], [5.7, 1.82, 13.51], [12.61, 9.65, 5.44], [8.94, 9.67, 9.9], [0.81, 8.75, 14.22], [5.52, 0.69, 10.81], [1.23, 9.02, 3.56], [1.02, 9.65, 7.83], [14.73, 7.78, 5.88], [4.61, 10.81, 14.62], [10.67, 3.15, 8.39], [13.65, 12.08, 11.2], [7.55, 2.51, 9.84], [12.69, 14.3, 2.76], [4.88, 14.47, 0.64], [10.78, 10.94, 13.99], [12.01, 9.25, 2.62], [1.79, 1.13, 10.92], [5.31, 10.15, 2.65], [12.75, 9.25, 12.63], [11.82, 1.95, 6.01], [3.75, 7.71, 3.06], [11.04, 12.97, 4.7], [2.55, 11.51, 5.6], [6.97, 12.52, 14.61], [7.35, 12.56, 5.56], [9.18, 3.04, 12.18], [5.09, 4.69, 8.28], [10.65, 7.95, 6.68], [14.55, 0.83, 0.13], [2.33, 2.11, 0.7], [0.8, 4.6, 1.32], [14.56, 4.37, 9.83], [12.92, 11.68, 1.35], [0.53, 8.28, 10.34], [3.07, 6.98, 0.34], [11.68, 8.6, 9.92], [1.04, 11.23, 1.03], [2.81, 6.12, 7.36], [9.51, 12.85, 10.25], [6.92, 13.01, 11.57], [10.34, 0.6, 0.62], [3.58, 2.3, 7.41], [9.3, 6.52, 4.46], [11.43, 3.28, 14.63], [14.24, 7.53, 1.8], [0.08, 0.08, 4.83], [12.31, 6.45, 13.75], [2.28, 6.0, 10.16], [9.03, 0.42, 8.55], [13.19, 3.1, 2.17], [6.27, 14.04, 7.78], [0.52, 13.08, 13.59], [6.87, 4.86, 12.66], [3.03, 13.81, 12.49]], "Se": [[9.76, 7.18, 0.52], [8.53, 9.56, 12.49], [5.12, 3.88, 3.57], [6.72, 7.17, 4.88], [3.55, 8.61, 7.49], [2.13, 10.09, 11.38], [1.23, 4.79, 4.24], [0.2, 12.25, 4.73], [5.52, 10.77, 5.91], [8.96, 4.26, 5.77], [9.18, 10.12, 6.48], [8.45, 0.77, 13.46], [0.18, 13.75, 9.67], [2.18, 0.79, 3.38]], "Te": [[12.68, 5.49, 7.98], [3.64, 12.45, 3.12], [10.98, 5.74, 11.36], [6.05, 1.42, 5.91], [12.72, 10.96, 8.63], [0.06, 4.95, 13.19], [5.63, 11.29, 9.71], [6.78, 4.6, 0.73], [12.33, 14.13, 7.06], [8.85, 12.23, 2.25], [5.24, 8.21, 13.66], [3.15, 3.14, 12.81], [7.45, 7.26, 9.21], [8.61, 1.65, 2.65], [12.2, 5.35, 3.71], [3.04, 13.68, 7.37], [11.92, 1.54, 10.47], [0.56, 2.42, 7.91]]}}, "density": {"method": "The volume that VASP's r²SCAN+rVV10 gave after the learned potential's quench.", "known_error": "It was about 4% under the measured density in 32 chalcogenide glasses and films.", "g_per_cm3": 6.02}, "thermal_conductivity": {"method": "Calculated by the harmonic theory of Allen and Feldman, in r²SCAN+rVV10 without spin, by our plane-wave PAW DFT code. That relaxed the cell's atoms again at its volume, to 0.003 eV/Å, and found its force constants by perturbation theory, at 300 eV and Γ. They were interpolated to 4×4×4 wavevectors. The long-ranged forces of the Born charges are left out in this cell, where the filled and empty levels at that k-point, which may be a defect's, lie within 0.5 eV, and the levels there are smeared by 0.05 eV. A mode's diffusivity sums its couplings to the others by the heat flux, and we gave that sum's delta function a Gaussian's standard deviation of 0.3 meV, which is four spacings of the lower half of the modes. The modes have Bose–Einstein statistics, and the structure is frozen at every temperature. Anharmonicity, the long free paths of sound waves, any electrons' heat and a film's interfaces are left out.", "known_error": "It usually reads low, and it failed its check on changes. For about 35 chalcogenide glasses and films at room temperature, it gave a median of about 0.75 of the measured value, and 0.6 to 1.15 for eight in ten. Most bulk selenides read about 0.7, as did Ge₂Sb₂Te₅, the best-measured film, while one laboratory's films and two Te-rich glasses mostly read high. It followed the changes among bulk Ge–Ga–Se glasses, but among like tellurides it did worse than assuming none. Other temperatures are unchecked, and many such glasses soften or crystallise below 600 K.", "at_300_k_w_per_m_k": 0.17, "along_x_y_and_z_at_300_k_w_per_m_k": [0.175, 0.169, 0.165], "by_temperature_w_per_m_k": {"100 K": 0.159, "150 K": 0.165, "200 K": 0.168, "250 K": 0.169, "300 K": 0.17, "400 K": 0.171, "500 K": 0.171, "600 K": 0.171}}, "notes_on_the_results": {"remarks": ["5 of the 6 melts showed Bragg peaks at first, and ended amorphous only when cooled again, faster."]}, "run_times": ["r²SCAN+rVV10 relaxation, perturbation theory and Allen–Feldman sums in our DFT code (100 atoms): 1,145 s on 16 vCPUs (AMD EPYC)."]}